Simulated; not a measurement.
{"formula": "ZnInCl3", "space_group": "Cc", "property": "spin–orbit splittings at the band edges", "method": {"name": "r²SCAN with spin–orbit coupling", "program": "dft", "known_error": "In our tests on 11 semiconductors with no atom heavier than tellurium, r²SCAN's split-off energies were typically 5% under the measured ones (in Carrier and Wei, arXiv:cond-mat/0403409), while its gaps are usually too narrow, and its spin splittings have had only one test against measurement (Sakano et al., arXiv:1205.3005)."}, "notes": ["The bands, and so the gap, were made self-consistent with spin–orbit coupling, with no atom moved.", "Coordinates of k are in the reciprocal axes of the conventional cell.", "The remaining notes are on the crystal's structure and ground state.", "The gap of a halide in r²SCAN+rVV10 is typically 25 to 35% too narrow, by our tests."], "caution": "The crystal's structure or ground state is in some doubt; see the notes after the results.", "structure": {"cell": {"a": 8.374, "b": 9.831, "c": 6.874, "beta": 102.53}, "sites": [["Zn", "4a", 0, 0.0558, 0], ["In", "4a", 0.0827, 0.3412, 0.5429], ["Cl", "4a", 0.169, 0.0351, 0.7821], ["Cl", "4a", 0.2828, 0.4143, 0.9485], ["Cl", "4a", 0.415, 0.2336, 0.5283]], "relaxed_in": "r²SCAN+rVV10", "starting_structure": "a calculated one from the Alexandria database"}, "values": {"r²SCAN_gap_without_the_coupling_eV": 3.85, "r²SCAN_gap_with_the_coupling_eV": 3.76, "valence_top_at": "zone-boundary point k = (0, 1, 0)", "conduction_bottom_at": "near k = (0.08, 0.83, −0.08)", "valence_spin_splitting_meV": 0, "valence_spin_splitting_coefficient_α_eV_Å": "under 0.05", "conduction_spin_splitting_meV": 130, "conduction_spin_splitting_coefficient_α_eV_Å": 0.9}, "ground_state": {"method": "r²SCAN+rVV10", "program": "dft", "energy_above_hull_meV_per_atom": 15, "magnetic_order": "none"}, "notes_on_the_results": {"notes": ["Without the coupling, neither edge is a threefold level that lies clear of the other bands, so no split-off energy is given.", "Spins at the valence edge: the band's two branches lie within 1 meV of each other. Near the zone-boundary point k = (0, 1, 0) they have no splitting that is linear in k, or one with a coefficient under 0.05 eV Å. The fit gives about 0.028, which is too small to be resolved here.", "Spins at the conduction edge: the band's two branches lie 131 meV apart. The edge lies 0.139 Å⁻¹ from the zone-boundary point k = (0, 1, 0), where time reversal makes them meet, and 53 meV lower than the band there. Near that point they part by 2αk, with a linear coefficient α of 0.90 eV Å along [0 1 0] and next to nothing across it. The edge's offset is partly in a direction with less splitting, and parts the levels only as 0.107 Å⁻¹ would at the largest α. The spins keep mostly to one axis, along [3 0 2]. Their component along it makes up 100% of their squared length, with each direction of k weighted by its splitting squared. Rashba's pattern makes up 45% of the spins' squared length, with the same weights.", "The remaining notes are on the crystal's structure and ground state.", "The crystal's relaxation began in space group P1 with 10 atoms in the primitive cell, and ended within 0.03 Å of the higher symmetry of space group Cc.", "The crystal's strongest bonds, judged by their lengths, formed layers before its relaxation, and now form a three-dimensional network."]}, "run_times": {"this_property": ["r²SCAN single point (10 atoms, 36 k-points): 18 s on 4 vCPUs (Intel Xeon).", "r²SCAN single point (10 atoms, 168 k-points): 9 s on 16 vCPUs (Intel Xeon).", "r²SCAN single point with band energies, 2 runs (10 atoms, 36 k-points): 12 s (bands at 77 k-points) and 17 s (bands at 156 k-points) on 16 vCPUs (Intel Xeon).", "r²SCAN single point with band energies, 2 runs (10 atoms, 36 k-points, bands at 15 k-points): 19 to 20 s each on 4 vCPUs (Intel Xeon).", "r²SCAN+SOC single point with band energies (10 atoms, 36 k-points, with a search for the band edges over many further k-points): 64 s on 16 vCPUs (Intel Xeon).", "Together these used 31 vCPU-minutes."]}}